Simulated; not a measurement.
{"formula": "RbLiBeCl4", "space_group": "P2_1/m", "property": "Bader charges", "method": {"name": "r²SCAN, with Bader's analysis of the density", "program": "our DFT code", "known_error": "In our tests on over 100 crystals, our DFT code's and VASP's mean charges of an element differed by 0.01 e in the median, and by about 0.3 e at most, in perchlorates, where our DFT code's match a calculation with all the electrons."}, "notes": ["A Bader charge is not an oxidation state: in a salt it's usually smaller, and in an alloy it also counts how the atoms share the space.", "Our own script averages the atoms' charges, and gives any maximum of the density on a bond between two like atoms of a non-metal or metalloid to those atoms.", "The remaining notes are on the crystal's structure and ground state.", "The gap of a halide in r²SCAN is typically 25 to 35% too narrow, by our tests."], "values": {"mean_charges_e": {"Rb": 0.89, "Li": 0.92, "Be": 1.72, "Cl": -0.88}, "mean_basin_volumes_Å3": {"Rb": 28.5, "Li": 3.8, "Be": 1.8, "Cl": 32.5}}, "structure": {"cell": {"a": 5.612, "b": 6.865, "c": 8.898, "beta": 106.58}, "sites": [["Rb", "2e", 0.2304, 0.25, 0.3839], ["Li", "2e", 0.6256, 0.25, 0.9989], ["Be", "2e", 0.1286, 0.25, 0.7947], ["Cl", "2e", 0.0444, 0.25, 0.9983], ["Cl", "2e", 0.8353, 0.25, 0.6041], ["Cl", "4f", 0.3535, 0.0132, 0.7922]], "relaxed_in": "r²SCAN", "starting_structure": "a calculated one from the Alexandria database"}, "ground_state": {"method": "r²SCAN", "program": "our DFT code", "energy_above_hull_meV_per_atom": 20, "magnetic_order": "none"}, "run_times": {"this_property": ["Our DFT code, r²SCAN single point with Bader charges (14 atoms, 126 k-points): 11 s on 16 vCPUs (Intel Xeon)."]}}